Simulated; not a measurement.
{"formula": "Zn2GaV3O8", "space_group": "R-3", "property": "lattice thermal conductivity", "of": {"temperature_K": 600}, "method": {"name": "the phonons' Boltzmann equation with three-phonon, four-phonon and isotope scattering but none by spins, and wave-like tunnelling between branches, on forces from r²SCAN+U", "program": "The DFT code, phono3py 4.13 and FourPhonon 1.3, with our own scripts for the force constants", "known_error": "In our test of r²SCAN near 300 K on 44 crystals that are bonded in three dimensions, it lay typically 13% above single crystals' measured values and 50% above polycrystals', and one in ten was off by a factor of 2. None of those was a metal or a magnet, or held hydrogen."}, "notes": ["The conductivity is a mean over directions, for the perfect lattice as it is at 0 K, whether or not that survives to this temperature.", "The force constants were fitted to the forces in 50 randomly displaced supercells, with Born charges found by perturbation theory with PBEsol+U, on the crystal as relaxed in that, with a U of 2.4 eV on V.", "The forces are those of the antiferromagnetic state that was calculated, at 0 K. Heat that the spins carry is left out, and so is their scattering of phonons. That scattering would lower the lattice's part, above all where the spins are disordered. In our test at 300 K, MnF₂, MnO and MnTe, and NiO and Fe₂O₃ with a U, came out at 0.7 to 1.4 times their measured conductivities, but Cr₂O₃ at 3.4 times.", "The strongest bonds set the cubic forces' share, which says little of a loosely held atom.", "The carriers' medians are weighted by the heat that each mode carries, and that of the free path needn't be the product of the other two. These medians follow whichever modes still carry the heat, so more scattering can raise them.", "Branches are counted from the lowest at each wavevector.", "The phonons' mesh has 729 wavevectors, and a listed mode's share of the heat is that of all its equivalent wavevectors together. The modes nearest Γ also stand for the longer waves that the mesh misses, so their shares, and those of the lowest frequencies, depend on the mesh.", "Tunnelling between branches is in the conductivity, and is left out of the shares of the heat and of the medians.", "The crystal is taken as perfectly ordered, and any mixing of its elements on one kind of site, as in a solid solution, would usually lower the conductivity, and greatly if their masses differ widely.", "An element's sites are numbered in the order in which the structure lists them.", "The heat capacity and the diffusivity too are the vibrations' alone.", "Wavevectors q are in the reciprocal axes of the conventional cell.", "The remaining notes are on the crystal's structure and ground state.", "In our tests on oxides, the gap in r²SCAN with a U missed measured ones by 0.5 eV on average, and was about as often too wide as too narrow.", "r²SCAN+U can choose the wrong magnetic order, or give one to a crystal that really has none.", "With a U, an order of the d orbitals can distort a crystal far more than it really does."], "values": {"conductivity_W_per_m_K": 10, "conductivity_by_axis_W_per_m_K": {"a": 10, "b": 10, "c": 11}, "isotopically_pure_conductivity_W_per_m_K": 10, "conductivity_in_100_nm_grains_W_per_m_K": 6.0, "conductivity_by_axis_within_one_100_nm_grain_W_per_m_K": {"a": 5.9, "b": 5.9, "c": 6.2}, "frequency_below_which_heat_is_carried_in_100_nm_grains_cm-1": {"50%": 91, "90%": 234}, "percent_of_heat_by_the_lowest_three_branches_in_100_nm_grains": 77, "lattice_thermal_diffusivity_mm2_per_s": 2.9, "isochoric_heat_capacity_MJ_per_m3_K": 3.62, "heat_carriers": {"median_free_path_nm": 72, "median_speed_km_per_s": 3.7, "median_lifetime_ps": 16, "percent_of_heat_capacity_that_carries_half_the_heat": 0.47}, "frequency_below_which_heat_is_carried_cm-1": {"50%": 71, "90%": 190}, "percent_of_heat_by_frequency_cm-1": {"0 to 50": 24, "50 to 75": 29, "75 to 100": 19, "100 to 125": 12, "125 to 150": 3, "150 to 175": 1, "175 to 200": 2, "200 to 225": 3, "225 to 250": 2, "over 250": 4}, "percent_of_heat_by_branch": {"1": 28, "2": 35, "3": 25, "4": 1, "5": 0, "6": 0, "7 to 42": 11}, "modes_that_carry_the_most_heat": [{"branch": 3, "at": "q = (1/9, 0, 0)", "equivalent_wavevectors": 6, "frequency_cm-1": 53, "speed_km_per_s": 7.2, "lifetime_ps": 33, "percent_of_heat": 7.0}, {"branch": 2, "at": "q = (1/9, 0, 0)", "equivalent_wavevectors": 6, "frequency_cm-1": 28, "speed_km_per_s": 3.8, "lifetime_ps": 88, "percent_of_heat": 5.2}, {"branch": 1, "at": "q = (1/9, 0, 0)", "equivalent_wavevectors": 6, "frequency_cm-1": 26, "speed_km_per_s": 3.7, "lifetime_ps": 75, "percent_of_heat": 4.1}, {"branch": 2, "at": "q = (0, 1/9, 1/3)", "equivalent_wavevectors": 6, "frequency_cm-1": 43, "speed_km_per_s": 4.0, "lifetime_ps": 55, "percent_of_heat": 3.2}, {"branch": 3, "at": "q = (1/9, 0, 1/3)", "equivalent_wavevectors": 6, "frequency_cm-1": 78, "speed_km_per_s": 7.1, "lifetime_ps": 17, "percent_of_heat": 3.1}, {"branch": 2, "at": "q = (1/9, 0, 1/3)", "equivalent_wavevectors": 6, "frequency_cm-1": 43, "speed_km_per_s": 4.1, "lifetime_ps": 49, "percent_of_heat": 3.0}, {"branch": 1, "at": "q = (0, 1/9, 1/3)", "equivalent_wavevectors": 6, "frequency_cm-1": 42, "speed_km_per_s": 4.0, "lifetime_ps": 49, "percent_of_heat": 2.9}, {"branch": 3, "at": "q = (0, 0, 1/3)", "equivalent_wavevectors": 2, "frequency_cm-1": 59, "speed_km_per_s": 7.6, "lifetime_ps": 31, "percent_of_heat": 2.9}], "heat_capacity_weighted_anharmonic_linewidth_percent_of_frequency": 2.5, "cubic_forces_at_classical_thermal_displacements_percent_of_harmonic": 22, "four_phonon_percent_of_heat_carrying_phonons_scattering": 8, "tunnelling_percent_of_conductivity": 5}, "structure": {"cell": {"a": 5.915, "c": 14.672}, "sites": [["Zn", "6c", 0, 0, 0.3744], ["Ga", "3a", 0, 0, 0], ["V", "9d", 0.5, 0, 0.5], ["O", "6c", 0, 0, 0.2387], ["O", "18f", 0.0298, 0.5068, 0.7513]], "relaxed_in": "r²SCAN+U (U = 1 eV on V)", "starting_structure": "a guess, made by putting other elements into another crystal's structure, and relaxing or resizing it with learned potentials"}, "ground_state": {"method": "r²SCAN+U", "program": "dft", "energy_above_hull_meV_per_atom": 8, "magnetic_order": "antiferromagnetic"}, "notes_on_the_results": {"notes": ["The conductivity would be 8% higher without four-phonon scattering, and unchanged in the relaxation-time approximation.", "Our own correction for the longest sound waves, which phono3py's mesh samples poorly, gives 16% of the conductivity.", "The grains' walls are taken to scatter every phonon. The conductivity in grains includes 0.50 W/(m K) of tunnelling, which was calculated again with the walls' scattering added to the modes' widths. The values by axis within one grain include tunnelling.", "Tunnelling isn't calculated again for the mean values without four-phonon scattering and with one isotope of each element, but is held at 0.50 W/(m K).", "By the fitted force constants, the lowest optical mode at Γ is 158 cm⁻¹, moving the atoms mostly along c, with 50% of its kinetic energy on Zn, 30% on Ga and 10% on O; and the lowest mode of the waves that double the cell, at q = (0, 0, 3/2), is 99 cm⁻¹, moving the atoms mostly perpendicular to c, with 44% of its kinetic energy on V, 31% on Zn and 24% on O (18% on O2). A mode can be low because its atoms are heavy, so these shares needn't show which atom is held most loosely.", "A separate calculation of its harmonic spectrum, by frozen waves, found no imaginary mode at its own wavevectors.", "The remaining notes are on the crystal's structure and ground state.", "The crystal's structure is within 0.1 Å of space group R-3m.", "The crystal's relaxation began in space group R-3m with 14 atoms in the primitive cell, and didn't keep that symmetry."]}, "run_times": {"this_property": ["Drawing of randomly displaced supercells: 3 s on 4 vCPUs (AMD EPYC).", "r²SCAN+U single point, 54 runs (spin-polarised): from 50 s (84 atoms, 6 k-points) to 19 min (140 atoms, 12 k-points) on 16 vCPUs, summing to 2.2 h.", "PBEsol+U single point, 2 runs (28 atoms, 32 k-points, spin-polarised): 14 to 16 s each on 4 vCPUs (AMD EPYC).", "PBEsol+U search for the lowest filling of the orbitals (28 atoms, 16 k-points, spin-polarised, light settings): 2.6 min on 4 vCPUs (AMD EPYC).", "PBEsol+U relaxation, 2 runs (28 atoms, spin-polarised): 18 s (32 k-points, 8 steps) and 19 s (196 k-points, 2 steps) on 16 vCPUs (AMD EPYC).", "PBEsol+U single point with band energies, 2 runs (28 atoms, 196 k-points, spin-polarised): 25 s (bands at 52 k-points) and 25 s (bands at 45 k-points) on 16 vCPUs (AMD EPYC).", "PBEsol+U DFPT permittivity and Born charges with their ground state (28 atoms, 64 k-points, further k-points of its own for the field's response, spin-polarised): 81 s on 16 vCPUs (AMD EPYC).", "phono3py and FourPhonon, phonon Boltzmann transport with three-phonon scattering and randomly sampled four-phonon processes, after a fit of force constants to given forces (14 atoms, 729 three-phonon q-points): 6.9 min on 16 vCPUs (AMD EPYC).", "Together these used 39 vCPU-hours."]}}